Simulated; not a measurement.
{"formula": "PrSCl", "space_group": "P2_1/c", "property": "electric field gradients and quadrupole couplings", "method": {"name": "r²SCAN+rVV10", "program": "our DFT code", "known_error": "In our tests on 74 crystals, 83 quadrupole couplings of various elements lay typically 10% from the measured ones, and within 25% four times in five, though small ones can be far off."}, "notes": ["The gradients are for atoms at rest. Vzz is the tensor's principal value of largest size. A coupling is the size of eQVzz/h, for the isotope's tabulated quadrupole moment Q (Stone, IAEA, INDC(NDS)-0833, 2021).", "Any hyperfine field from the 4f moments of Pr is left out.", "The remaining notes are on the crystal's structure and ground state.", "Pr is calculated as trivalent, with its 4f electrons held in the core, so their moment and levels are left out. Its PAW file is pslibrary's, regenerated with an added f projector that was set by agreement with VASP.", "The gap in r²SCAN+rVV10 is usually too narrow, but the 4f levels that are left out, above all Pr's and Tb's, can really lie inside a wide gap, and make the real one narrower still."], "caution": "Some of these results are doubtful; see the notes after them.", "structure": {"cell": {"a": 6.88, "b": 6.972, "c": 7.02, "beta": 100.58}, "sites": [["Pr", "4e", 0.1906, 0.0426, 0.2915], ["S", "4e", 0.0613, 0.743, 0.5114], ["Cl", "4e", 0.432, 0.1525, 0.6733]], "relaxed_in": "r²SCAN+rVV10", "starting_structure": "a guess, made by putting other elements into another crystal's structure, and relaxing or resizing it with learned potentials"}, "values": {"sites": {"Pr": {"Vzz_1e21_V_per_m2": null}, "S": {"Vzz_1e21_V_per_m2": -0.95, "asymmetry": 0.96, "isotope": "33S", "quadrupole_coupling_size_MHz": 1.6, "highest_NQR_line_MHz": 0.914}, "Cl": {"Vzz_1e21_V_per_m2": -4.55, "asymmetry": 0.78, "Vzz_axis": "at 83° to its shortest bond (to Pr)", "isotope": "35Cl", "quadrupole_coupling_size_MHz": 8.99, "highest_NQR_line_MHz": 4.93}}}, "ground_state": {"method": "r²SCAN+rVV10", "program": "our DFT code", "energy_above_hull_meV_per_atom": 14, "magnetic_order_without_4f_moments": "none"}, "notes_on_the_results": {"notes": ["In 10²¹ V/m², Vzz comes out as +5.92 (asymmetry 0.71) at Pr. That isn't given as a value, since the 4f electrons are frozen as a round shell, which leaves out their own gradient.", "By Löwdin's projections, Cl's p orbital along the axis of Vzz holds 1.90 electrons, and the two across it 1.80 each on average. These counts move charge from anions to cations, so they compare only between sites with like neighbours, and to about 0.03 electron. In our tests an imbalance of under 0.2 electron followed the gradient poorly.", "Where the asymmetry is near 1, Vzz's sign and axis say little."]}, "run_times": {"this_property": ["Our DFT code, r²SCAN+rVV10 single point with electric field gradients (12 atoms, 126 k-points): 11 s on 16 vCPUs (Intel Xeon).", "Our DFT code, r²SCAN+rVV10 single point (12 atoms, 126 k-points): 26 s on 16 vCPUs (Intel Xeon).", "Together these used 9.9 vCPU-minutes."]}}